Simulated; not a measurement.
{"formula": "KIn2Sn2Cl7", "space_group": "Imm2", "property": "Mössbauer parameters", "of": {"nucleus": "119Sn"}, "method": {"name": "r²SCAN+rVV10", "program": "dft", "known_error": "In our tests its isomer shifts missed 27 measured ones by 0.12 mm/s on average, and its splittings were typically a quarter off, and too large for tin(II)."}, "notes": ["The parameters are for atoms at rest. Velocities are for the γ ray of 23.87 keV. The splitting has the sign of eQVzz, for the excited level's tabulated quadrupole moment Q of −132 mb (Stone, IAEA, INDC(NDS)-0833, 2021).", "The isomer shift is against CaSnO₃ or SnO₂, from the density at the nucleus by a straight line that is fitted to the measured shifts of 27 sites. How well it ranks similar crystals hasn't been tested.", "Spin–orbit coupling is left out, which can move the gradients at and beside In and Sn. In our tests it moved some heavy elements' by next to nothing, and Bi's in Bi₂Se₃ by over half.", "The remaining notes are on the crystal's structure and ground state.", "The gap of a halide in r²SCAN+rVV10 is typically 25 to 35% too narrow, by our tests.", "With spin–orbit coupling a gap in r²SCAN+rVV10 is usually too narrow, so it needn't be nearer the real one than the gap without."], "structure": {"cell": {"a": 5.469, "b": 23.235, "c": 6.128}, "sites": [["K", "2a", 0, 0, 0], ["In", "4d", 0, 0.2908, 0.5311], ["Sn", "4d", 0, 0.3891, 0.93], ["Cl", "2b", 0, 0.5, 0.8115], ["Cl", "4d", 0, 0.1034, 0.4052], ["Cl", "4d", 0, 0.2651, 0.082], ["Cl", "4d", 0, 0.4168, 0.3312]], "relaxed_in": "r²SCAN+rVV10", "starting_structure": "a calculated one from the Alexandria database"}, "values": {"sites": {"Sn": {"isomer_shift_mm_per_s": 3.82, "quadrupole_splitting_mm_per_s": 0.96, "Vzz_1e21_V_per_m2": -11.0, "asymmetry": 0.53, "Vzz_axis": "at 16° to its shortest bond (to Cl)"}}}, "ground_state": {"method": "r²SCAN+rVV10", "program": "dft", "energy_above_hull_meV_per_atom": 114, "magnetic_order": "none"}, "notes_on_the_results": {"notes": ["By Löwdin's projections, Sn's valence shell holds 1.81 s and 1.48 p electrons, of which the p orbital along the axis of Vzz holds 0.56 electrons, and the two across it 0.46 each on average. These counts move charge from anions to cations, so they compare only between sites with like neighbours, and to about 0.03 electron. In our tests an imbalance of under 0.2 electron followed the gradient poorly. In a few test crystals an s electron was worth about +3.6 mm/s of shift, and a p electron −0.4."]}, "run_times": {"this_property": ["r²SCAN+rVV10 single point with electric field gradients (12 atoms, 144 k-points): 11 s on 16 vCPUs (AMD EPYC).", "r²SCAN+rVV10 single point (12 atoms, 144 k-points): 19 s on 16 vCPUs (Intel Xeon).", "Together these used 8.0 vCPU-minutes."]}}